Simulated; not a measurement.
{"formula": "RbKCoBr4", "space_group": "P2_1/m", "property": "effective masses", "method": {"name": "r²SCAN+U+rVV10 without spin–orbit coupling or phonons, as the bare bands' conductivity masses, averaged over each edge's carriers at 300 K", "program": "The DFT code and BoltzTraP2 26.3.1"}, "notes": ["A carrier's mass is the harmonic mean over directions.", "The distance to the next band is the least at one k-point, among the states within 0.1 eV of the edge.", "The masses are averaged over magnetic domains.", "The moments are held in their order, which a real crystal may have lost at 300 K. Another order, even of nearly the same energy, can halve or double a heavy mass.", "Values are capped at 50 mₑ. A heavier mass is only rough, and the interpolation's noise can make it far too light.", "These masses can depend strongly on the U, and with the same U two codes differed by a quarter in one of our tests. Real carriers in such a crystal may hop as small polarons, which are left out.", "The remaining notes are on the crystal's structure and ground state.", "In our tests on five chlorides and bromides, the gap in r²SCAN with a U was up to 1.5 eV too narrow.", "r²SCAN+U+rVV10 can choose the wrong magnetic order, or give one to a crystal that really has none."], "caution": "Some of these results are doubtful; see the notes after them.", "values": {"electron_mass_mₑ": 37, "electron_masses_by_direction_mₑ": {"at 11° from c": 16, "along b": "over 50", "at 11° from the normal to the bc plane": "over 50"}, "electron_density_of_states_mass_mₑ": 13, "effective_density_of_conduction_states_at_300_K_per_cm3": 1.1e+21, "distance_to_the_next_conduction_band_of_its_spin_eV": 0.0, "hole_mass_mₑ": 6.6, "hole_masses_by_direction_mₑ": {"along b": 4.2, "at 7° from the normal to the bc plane": 7.6, "at 7° from c": 12}, "hole_density_of_states_mass_mₑ": 5.9, "effective_density_of_valence_states_at_300_K_per_cm3": 3.6e+20, "distance_to_the_next_valence_band_of_its_spin_eV": 0.0}, "structure": {"cell": {"a": 7.106, "b": 7.361, "c": 9.428, "beta": 109.46}, "sites": [["Rb", "2e", 0.2154, 0.25, 0.4228], ["K", "2e", 0.288, 0.25, 0.9548], ["Co", "2e", 0.7078, 0.25, 0.797], ["Br", "2e", 0.891, 0.25, 0.0634], ["Br", "2e", 0.9127, 0.25, 0.6387], ["Br", "4f", 0.5161, 0.4943, 0.2601]], "relaxed_in": "r²SCAN+U+rVV10 (U = 2.3 eV on Co)", "starting_structure": "a calculated one from the Alexandria database"}, "ground_state": {"method": "r²SCAN+U+rVV10", "program": "dft", "energy_above_hull_meV_per_atom": 0, "magnetic_order": "antiferromagnetic"}, "notes_on_the_results": {"notes": ["Electrons: 16.3 mₑ at 11° from c, 82 along b and 120 at 11° from the normal to the bc plane, with a harmonic mean of 36.5. Their density-of-states mass, with all bands and valleys, is 12.5 mₑ. At the edge's own wavevector, the next band of its spin lies 0.05 eV higher. Among the states within 0.1 eV of the edge, that vertical distance falls to zero.", "The magnetic cell is twice as large as the crystal's primitive cell. That folds the bands, so the next band can be the same one, brought from another wavevector."], "on_the_method": {"known_error": "We have no test on magnets or on bands as narrow as its electrons' and holes', whose masses depend strongly on the functional and the U, and whose real carriers often hop as small polarons."}}, "run_times": {"this_property": ["r²SCAN+U+rVV10 single point with band energies, 7 runs (28 atoms, 45 k-points, spin-polarised): from 74 s (bands at 160 k-points) to 5.5 min (bands at 263 k-points) on 16 vCPUs, summing to 17 min.", "BoltzTraP2, band interpolation and Boltzmann transport (28 atoms, 32 bands, 507 irreducible k-points): 7 s on 4 vCPUs (AMD EPYC).", "Together these used 4.5 vCPU-hours."]}}